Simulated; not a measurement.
{"formula": "YAgNiF6", "space_group": "P-31c", "property": "effective masses", "method": {"name": "r²SCAN+U without spin–orbit coupling or phonons, as the bare bands' conductivity masses, averaged over each edge's carriers at 300 K", "program": "The DFT code and BoltzTraP2 26.3.1"}, "notes": ["A carrier's mass is the harmonic mean over directions.", "The distance to the next band is the least at one k-point, among the states within 0.1 eV of the edge.", "The moments are held in their order, which a real crystal may have lost at 300 K. Another order, even of nearly the same energy, can halve or double a heavy mass.", "These masses can depend strongly on the U, and with the same U two codes differed by a quarter in one of our tests. Real carriers in such a crystal may hop as small polarons, which are left out.", "Coordinates of k are in the reciprocal axes of the conventional cell.", "The remaining notes are on the crystal's structure and ground state.", "In our tests on five chlorides and bromides, the gap in r²SCAN with a U was up to 1.5 eV too narrow. We have tested no fluoride, whose gap may be several eV too narrow.", "r²SCAN+U can choose the wrong magnetic order, or give one to a crystal that really has none."], "caution": "Some of these results are doubtful; see the notes after them.", "values": {"electron_mass_mₑ": 0.59, "electron_masses_by_direction_mₑ": {"in the ab plane": 0.58, "along c": 0.6}, "electron_density_of_states_mass_mₑ": 0.58, "effective_density_of_conduction_states_at_300_K_per_cm3": 1.1e+19, "conduction_bottom_at": "Γ", "distance_to_the_next_conduction_band_of_its_spin_eV": 0.71, "hole_mass_mₑ": 22, "hole_masses_by_direction_mₑ": {"in the ab plane": 29, "along c": 14}, "hole_density_of_states_mass_mₑ": 23, "effective_density_of_valence_states_at_300_K_per_cm3": 2.8e+21, "valence_top_at": "near k = (0.33, 0.31, 0.35)", "distance_to_the_next_valence_band_of_its_spin_eV": 0.0}, "structure": {"cell": {"a": 5.65, "c": 9.683}, "sites": [["Ag", "2b", 0, 0, 0], ["Y", "2c", "1/3", "2/3", 0.25], ["Ni", "2d", "2/3", "1/3", 0.25], ["F", "12i", 0.0227, 0.3776, 0.6379]], "relaxed_in": "r²SCAN+U (U = 2.4 eV on Ni)", "starting_structure": "a calculated one from the Alexandria database"}, "ground_state": {"method": "r²SCAN+U", "program": "dft", "energy_above_hull_meV_per_atom": 120, "magnetic_order": "antiferromagnetic", "kind_of_order_is_decided_in_this_method": false}, "notes_on_the_results": {"notes": ["The remaining notes are on the crystal's structure and ground state.", "The magnetic order is undecided, since the lowest states are too close to rank with confidence.", "The gap depends on the order: in r²SCAN+U and on the same k-points, another state, with a net moment of 2.0 μB per formula unit, has a gap that is 0.06 eV narrower."], "on_the_method": {"known_error": "We have no test on magnets or on bands as narrow as its holes', whose masses depend strongly on the functional and the U, and whose real carriers often hop as small polarons."}}, "run_times": {"this_property": ["r²SCAN+U single point with band energies, 6 runs (18 atoms, 196 k-points, spin-polarised): from 18 s (bands at 1 k-point) to 1.8 min (bands at 320 k-points) on 16 vCPUs (AMD EPYC), summing to 4.7 min.", "BoltzTraP2, band interpolation and Boltzmann transport (18 atoms, 10 bands, 139 irreducible k-points): 8 s on 4 vCPUs (AMD EPYC).", "Together these used 76 vCPU-minutes."]}}